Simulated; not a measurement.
{"material": "TiSi₂ on AlSb(110)", "family": "semiconductors under one contact", "design": {"semiconductor": "AlSb", "face": "(110)", "contact": "TiSi2"}, "name": "TiSi₂ on AlSb(110)", "semiconductor": "AlSb", "semiconductor_face": "(110)", "contact": "TiSi2", "contact_structure": "C54", "contact_space_group": "Fddd", "spin": "none, so any magnetic order is left out", "terminating_element": null, "segregated_element": null, "method": "Periodic cells of alternating semiconductor and contact, each with two interfaces and its own orientation of the contact, which takes the strain. The learned potential PET-MAD chose each cell's endings and arrangement. Our DFT code then relaxed all but the semiconductor's middle in r²SCAN (PAW, 480 eV). A barrier joins r²SCAN's Fermi level to the bulk's HSE06 band edges through the electrostatic potential in that middle, with spin–orbit coupling in the valence edge. It and the interface energy are means of the cell's two interfaces. The interface energy is against the bulk semiconductor and the strained contact, whose strain energy is the learned potential's, at the chemical potentials given, which are in the middle of any range that is left free, and against the pure element for any added atoms. That with no reservoir has each cell at the potentials that favour it least, of those that the two crystals allow. A relaxation has settled once its forces are under 0.12 eV/Å and the next step promises under 0.03 eV, or once they are under 0.35 eV/Å and two steps have gained under 0.03 eV.", "check_against_measurements": {"summary": "The calculated electron barriers were compared with 84 published values, for cleanly laid metals and a few silicides on 16 semiconductors, and their difference between two semiconductors under one contact was 0.42 eV off (root mean square), or 0.38 eV without two partly finished cases. Diamond, SiC, GaN and ZnO were then set aside, as their barriers had been 0.6 to 1.2 eV off in separate checks of changing the contact, and on the other eleven it was 0.30 eV off, against 0.58 eV for predicting none, with barriers that were 0.16 eV too low on average, and nearly 0.4 eV on ZnS, ZnTe and CdTe. The difference between two contacts on one III–V crystal was worse than predicting none, and so was that between two nitrides or other such compounds on Si or Ge. On Ge, counting a later comparison, six of the seven contacts that were calculated under 0.35 eV measure 0.49 to 0.60. The ordered alloys, InAs, GaSb, AlSb, AlP, BP, BAs, BeTe, CdSe, the polar faces of CdS, compound contacts on any of these but Si and Ge, hole barriers, interface energies and the effect of changing the face are unchecked.", "properties": {"electron barrier": {"bar": "missed, with an error in a change of 0.42 eV, against a bar of 0.40 and 1.50 for predicting no change, once two partly finished cases are counted", "least_change_taken_as_resolved": "0.45 eV"}}, "failed": {"a barrier's change between two contacts on one III–V crystal": "an error in a change of 0.22 eV, against a bar of 0.40 and 0.17 for predicting no change", "a barrier's change between two nitrides or other such compounds on Si or Ge": "an error in a change of 0.36 eV, against a bar of 0.40 and 0.26 for predicting no change"}}, "notes": ["every interface is clean and at 0 K; the search lets the outer 3 to 4 Å of each crystal mix, which for a reactive metal can take up most or all of the contact, as that may be only 11 Å thick", "the search is short and can miss the lowest arrangement, and the barriers have no image lowering or band bending", "the k-mesh is shifted to leave out the zone's centre, so states at a band's very edge aren't sampled; a negative barrier means that the Fermi level lies in the band, and its size is rough", "VASP supplied the band edges' small steps from the k-mesh to the true extrema, and the spin–orbit shift"], "caution": "Some of these results are doubtful; see the notes after them.", "electron_barrier_eV": 0.94, "hole_barrier_eV": 0.63, "hse06_band_gap_eV": 1.57, "interface_energy_J_per_m2": 1.43, "interface_energy_with_no_reservoir_J_per_m2": 1.67, "values_are": "means over the cells", "cells_without_a_result": 0, "barrier_standard_error_eV": 0.07, "barrier_standard_error_is": "from the 0.14 eV by which such a contact's cells usually scatter", "chemical_potentials_against_the_elements_eV": {"Al": -0.27, "Sb": -0.27, "Ti": -0.79, "Si": -0.4}, "cells": [{"contact_face": "(131)", "contact_strains_percent": [-0.3, -1.2], "area_angstrom2": 108.0, "formula": "Al48Sb48Si71Ti38", "electron_barrier_eV": 0.82, "hole_barrier_eV": 0.76, "interface_energy_J_per_m2": 1.46, "k_mesh": [4, 2, 1], "largest_force_eV_per_angstrom": 0.103, "relaxation_settled": true, "thickest_mixed_layer_angstrom": 1.6, "contact_atoms": 109, "contact_atoms_over_3.6_angstrom_from_the_semiconductors": 70, "structure_from_the_learned_potential": {"lattice_angstrom": [[4.37, 6.18, 0.0], [-13.11, 6.18, 0.0], [2.16, -3.553, 39.936]], "species": ["Si", "Si", "Si", "Ti", "Ti", "Ti", "Si", "Si", "Si", "Si", "Si", "Si", "Si", "Ti", "Ti", "Ti", "Si", "Si", "Si", "Si", "Si", "Ti", "Ti", "Ti", "Si", "Si", "Si", "Si", "Si", "Ti", "Si", "Si", "Ti", "Ti", "Si", "Si", "Al", "Al", "Ti", "Al", "Al", "Sb", "Sb", "Sb", "Sb", "Sb", "Sb", "Al", "Sb", "Sb", "Al", "Al", "Al", "Al", "Al", "Sb", "Sb", "Al", "Sb", "Al", "Sb", "Al", "Al", "Al", "Al", "Sb", "Sb", "Sb", "Sb", "Al", "Al", "Al", "Al", "Sb", "Sb", "Sb", "Sb", "Al", "Al", "Al", "Al", "Sb", "Sb", "Sb", "Sb", "Al", "Al", "Al", "Al", "Sb", "Sb", "Sb", "Sb", "Al", "Al", "Al", "Al", "Sb", "Sb", "Sb", "Sb", "Al", "Al", "Al", "Al", "Sb", "Sb", "Sb", "Sb", "Sb", "Al", "Sb", "Sb", "Al", "Sb", "Al", "Al", "Al", "Al", "Sb", "Sb", "Al", "Al", "Sb", "Sb", "Sb", "Sb", "Al", "Sb", "Ti", "Al", "Sb", "Al", "Ti", "Al", "Ti", "Ti", "Si", "Si", "Si", "Si", "Si", "Si", "Si", "Ti", "Ti", "Si", "Si", "Ti", "Si", "Si", "Si", "Ti", "Si", "Si", "Ti", "Ti", "Si", "Si", "Si", "Si", "Si", "Ti", "Si", "Ti", "Ti", "Si", "Si", "Si", "Si", "Si", "Si", "Ti", "Ti", "Ti", "Si", "Si", "Si", "Si", "Si", "Si", "Ti", "Ti", "Ti", "Si", "Si", "Si", "Si", "Si", "Si", "Ti", "Ti", "Ti", "Si", "Si", "Si", "Si", "Si", "Si", "Ti", "Ti", "Ti", "Si", "Si", "Si"], "cartesian_positions_angstrom": [[1.066, 1.717, -16.964], [-7.682, 5.836, -16.948], [-3.321, 3.759, -16.93], [-7.691, 8.561, -16.906], [1.029, 4.448, -16.895], [-3.341, 6.491, -16.86], [1.044, 7.2, -16.892], [-7.682, 11.298, -16.897], [-3.329, 9.236, -16.87], [3.125, 5.841, -16.452], [-5.65, 9.969, -16.394], [-1.301, 7.891, -16.328], [-10.036, 9.262, -16.364], [-5.655, 4.445, -16.311], [-1.278, 2.403, -16.294], [-10.027, 6.516, -16.295], [-1.343, 5.088, -16.277], [-5.689, 7.156, -16.256], [0.42, 5.942, -14.776], [-3.89, 8.008, -14.645], [-8.306, 9.989, -14.64], [-8.326, 4.47, -14.654], [-12.637, 6.491, -14.628], [-3.95, 2.363, -14.581], [0.422, 3.001, -14.56], [-3.964, 5.008, -14.514], [-8.339, 7.198, -14.52], [2.46, 7.065, -14.287], [-10.61, 8.06, -14.17], [2.438, 4.455, -14.172], [-6.277, 5.859, -14.143], [-6.277, 11.202, -14.096], [-6.283, 8.567, -14.076], [-1.948, 6.474, -14.046], [-1.872, 3.848, -14.028], [-6.314, 3.126, -14.012], [0.096, 4.786, -12.606], [-4.365, 6.534, -12.493], [-9.008, 8.912, -12.363], [-8.739, 5.827, -12.237], [3.386, 5.842, -12.113], [-2.575, 2.019, -11.902], [-11.291, 6.946, -11.856], [-1.156, 7.827, -11.855], [-6.722, 7.618, -11.474], [-4.352, 5.021, -9.976], [0.07, 4.578, -9.896], [-11.024, 9.002, -9.9], [-8.67, 4.513, -9.874], [-8.878, 10.696, -9.845], [-6.33, 3.235, -9.774], [-2.276, 3.399, -9.648], [-6.553, 9.351, -9.539], [-8.738, 6.092, -7.692], [0.033, 6.173, -7.675], [-2.203, 1.58, -7.679], [-2.111, 7.759, -7.667], [4.31, 6.155, -7.654], [-10.937, 7.615, -7.64], [-4.342, 6.258, -7.628], [-6.596, 7.674, -7.516], [-6.555, 9.27, -5.463], [-6.555, 3.09, -5.463], [-10.925, 9.27, -5.463], [-2.185, 3.09, -5.463], [-8.74, 4.635, -5.463], [-4.37, 4.635, -5.463], [-8.74, 10.816, -5.463], [0.0, 4.635, -5.463], [-8.74, 6.18, -3.278], [-4.37, 6.18, -3.278], [0.0, 0.0, -3.278], [0.0, 6.18, -3.278], [-6.555, 7.725, -3.278], [-2.185, 7.725, -3.278], [-10.925, 7.725, -3.278], [-2.185, 1.545, -3.278], [-6.555, 9.27, -1.092], [-6.555, 3.09, -1.092], [-10.925, 9.27, -1.092], [-2.185, 3.09, -1.092], [-8.74, 4.635, -1.092], [-4.37, 4.635, -1.092], [-8.74, 10.816, -1.092], [0.0, 4.635, -1.092], [-8.74, 6.18, 1.092], [-4.37, 6.18, 1.092], [0.0, 0.0, 1.092], [0.0, 6.18, 1.092], [-6.555, 7.725, 1.092], [-2.185, 7.725, 1.092], [-10.925, 7.725, 1.092], [-2.185, 1.545, 1.092], [-6.555, 9.27, 3.278], [-6.555, 3.09, 3.278], [2.185, 3.09, 3.278], [-2.185, 3.09, 3.278], [-8.74, 4.635, 3.278], [-4.37, 4.635, 3.278], [-8.74, 10.816, 3.278], [0.0, 4.635, 3.278], [-8.74, 6.18, 5.463], [-4.37, 6.18, 5.463], [0.0, 0.0, 5.463], [0.0, 6.18, 5.463], [-6.555, 7.725, 5.463], [-2.185, 7.725, 5.463], [-10.925, 7.725, 5.463], [-2.185, 1.545, 5.463], [-4.44, 4.514, 7.509], [-2.156, 3.144, 7.602], [-8.647, 10.815, 7.632], [-8.778, 4.601, 7.64], [-2.281, 9.204, 7.648], [0.06, 4.642, 7.677], [-10.839, 9.286, 7.682], [-6.54, 9.173, 7.75], [0.104, 0.255, 9.586], [-4.615, 6.05, 9.593], [-2.33, 7.533, 9.766], [-2.169, 1.651, 9.782], [0.029, 6.228, 9.828], [-8.782, 6.127, 9.814], [-10.785, 7.904, 9.994], [-6.671, 7.746, 10.125], [-4.297, 4.271, 11.595], [-8.941, 4.378, 11.866], [-2.291, 9.103, 11.925], [-8.966, 11.56, 11.97], [-4.653, 7.213, 12.054], [-1.202, 2.326, 12.21], [-0.325, 4.926, 12.209], [-9.454, 8.838, 12.328], [-7.412, 7.072, 13.707], [-7.41, 9.826, 13.699], [-2.936, 4.944, 13.858], [1.232, 2.847, 13.892], [-3.004, 7.651, 13.87], [-11.716, 6.275, 13.902], [-3.059, 2.146, 13.901], [-7.274, 4.47, 14.044], [1.357, 5.571, 14.112], [-5.287, 5.771, 14.284], [-5.364, 8.465, 14.307], [-0.966, 0.798, 14.4], [-5.311, 2.977, 14.392], [-9.778, 7.592, 14.512], [-1.039, 6.464, 14.517], [-9.657, 4.991, 14.539], [-9.838, 10.371, 14.554], [-1.089, 3.42, 14.755], [-7.982, 8.466, 16.029], [-3.645, 9.122, 16.087], [-3.631, 6.381, 16.101], [0.737, 4.296, 16.14], [-8.053, 11.153, 16.15], [0.701, 7.01, 16.162], [-3.661, 3.588, 16.179], [0.684, 1.497, 16.224], [-8.006, 5.704, 16.24], [-5.964, 4.351, 16.644], [-10.36, 6.364, 16.706], [-5.965, 7.08, 16.686], [-1.653, 2.206, 16.792], [-1.633, 4.982, 16.765], [-10.374, 9.055, 16.768], [-6.004, 9.785, 16.747], [2.733, 5.638, 16.787], [-1.64, 7.734, 16.794], [-13.004, 6.372, 18.427], [-4.261, 2.267, 18.419], [-8.63, 4.335, 18.405], [0.09, 2.916, 18.471], [-4.272, 4.996, 18.422], [-8.643, 7.07, 18.44], [-8.652, 9.779, 18.476], [0.077, 5.649, 18.506], [-4.283, 7.733, 18.46], [2.125, 4.314, 19.01], [-2.248, 6.4, 18.998], [-6.6, 8.46, 18.962], [-6.612, 11.173, 19.024], [2.112, 7.04, 19.052], [-2.245, 9.131, 19.006], [-11.004, 7.708, 19.084], [-2.264, 3.6, 19.088], [-6.62, 5.674, 19.044], [-9.265, 8.461, 20.7], [-0.528, 4.326, 20.725], [-4.884, 6.404, 20.681], [-9.282, 11.181, 20.742], [-0.537, 7.06, 20.742], [-4.899, 9.132, 20.716], [-9.275, 5.675, 20.763], [-0.55, 1.542, 20.792], [-4.912, 3.61, 20.765], [-11.607, 6.392, 21.284], [-2.871, 2.28, 21.301], [-7.231, 4.345, 21.27], [-7.237, 7.076, 21.289], [1.483, 2.934, 21.33], [-2.883, 5.005, 21.319], [-7.252, 9.8, 21.334], [1.47, 5.659, 21.372], [-2.888, 7.744, 21.341]]}, "structure_relaxed_in_r2scan": {"lattice_angstrom": [[4.37, 6.18, 0.0], [-13.11, 6.18, 0.0], [2.146, -3.528, 39.964]], "species": ["Si", "Si", "Si", "Ti", "Ti", "Ti", "Si", "Si", "Si", "Si", "Si", "Si", "Si", "Ti", "Ti", "Ti", "Si", "Si", "Si", "Si", "Si", "Ti", "Ti", "Ti", "Si", "Si", "Si", "Si", "Si", "Ti", "Si", "Si", "Ti", "Ti", "Si", "Si", "Al", "Al", "Ti", "Al", "Al", "Sb", "Sb", "Sb", "Sb", "Sb", "Sb", "Al", "Sb", "Sb", "Al", "Al", "Al", "Al", "Al", "Sb", "Sb", "Al", "Sb", "Al", "Sb", "Al", "Al", "Al", "Al", "Sb", "Sb", "Sb", "Sb", "Al", "Al", "Al", "Al", "Sb", "Sb", "Sb", "Sb", "Al", "Al", "Al", "Al", "Sb", "Sb", "Sb", "Sb", "Al", "Al", "Al", "Al", "Sb", "Sb", "Sb", "Sb", "Al", "Al", "Al", "Al", "Sb", "Sb", "Sb", "Sb", "Al", "Al", "Al", "Al", "Sb", "Sb", "Sb", "Sb", "Sb", "Al", "Sb", "Sb", "Al", "Sb", "Al", "Al", "Al", "Al", "Sb", "Sb", "Al", "Al", "Sb", "Sb", "Sb", "Sb", "Al", "Sb", "Ti", "Al", "Sb", "Al", "Ti", "Al", "Ti", "Ti", "Si", "Si", "Si", "Si", "Si", "Si", "Si", "Ti", "Ti", "Si", "Si", "Ti", "Si", "Si", "Si", "Ti", "Si", "Si", "Ti", "Ti", "Si", "Si", "Si", "Si", "Si", "Ti", "Si", "Ti", "Ti", "Si", "Si", "Si", "Si", "Si", "Si", "Ti", "Ti", "Ti", "Si", "Si", "Si", "Si", "Si", "Si", "Ti", "Ti", "Ti", "Si", "Si", "Si", "Si", "Si", "Si", "Ti", "Ti", "Ti", "Si", "Si", "Si", "Si", "Si", "Si", "Ti", "Ti", "Ti", "Si", "Si", "Si"], "cartesian_positions_angstrom": [[1.072, 1.706, -16.975], [-7.67, 5.838, -16.967], [-3.316, 3.741, -16.916], [-7.658, 8.567, -16.939], [1.05, 4.445, -16.886], [-3.334, 6.48, -16.852], [1.052, 7.203, -16.905], [-7.659, 11.294, -16.926], [-3.32, 9.235, -16.886], [3.153, 5.832, -16.439], [-5.636, 9.958, -16.403], [-1.287, 7.867, -16.33], [-10.016, 9.24, -16.386], [-5.653, 4.436, -16.296], [-1.274, 2.387, -16.264], [-10.023, 6.5, -16.274], [-1.332, 5.07, -16.293], [-5.675, 7.167, -16.289], [0.41, 5.942, -14.768], [-3.897, 8.03, -14.614], [-8.281, 9.971, -14.636], [-8.319, 4.483, -14.68], [-12.608, 6.493, -14.596], [-3.925, 2.358, -14.583], [0.433, 2.999, -14.552], [-3.95, 4.993, -14.513], [-8.311, 7.214, -14.584], [2.471, 7.023, -14.278], [-10.586, 8.073, -14.172], [2.445, 4.434, -14.206], [-6.284, 5.835, -14.15], [-6.261, 11.175, -14.09], [-6.28, 8.562, -14.078], [-1.952, 6.467, -14.064], [-1.86, 3.839, -13.988], [-6.308, 3.109, -14.018], [0.139, 4.794, -12.589], [-4.421, 6.601, -12.542], [-9.028, 9.007, -12.35], [-8.731, 5.758, -12.223], [3.167, 5.734, -12.093], [-2.565, 2.013, -11.911], [-11.228, 7.018, -11.839], [-1.188, 7.838, -11.885], [-6.777, 7.628, -11.49], [-4.349, 5.033, -9.992], [0.046, 4.564, -9.888], [-11.016, 9.04, -9.908], [-8.686, 4.503, -9.854], [-8.881, 10.755, -9.827], [-6.318, 3.234, -9.778], [-2.296, 3.383, -9.636], [-6.583, 9.355, -9.565], [-8.741, 6.101, -7.691], [0.015, 6.164, -7.684], [-2.221, 1.575, -7.662], [-2.121, 7.762, -7.662], [4.308, 6.178, -7.636], [-10.934, 7.636, -7.647], [-4.35, 6.257, -7.64], [-6.601, 7.692, -7.528], [-6.555, 9.27, -5.463], [-6.555, 3.09, -5.463], [-10.925, 9.27, -5.463], [-2.185, 3.09, -5.463], [-8.74, 4.635, -5.463], [-4.37, 4.635, -5.463], [-8.74, 10.816, -5.463], [0.0, 4.635, -5.463], [-8.74, 6.18, -3.278], [-4.37, 6.18, -3.278], [0.0, 0.0, -3.278], [0.0, 6.18, -3.278], [-6.555, 7.725, -3.278], [-2.185, 7.725, -3.278], [-10.925, 7.725, -3.278], [-2.185, 1.545, -3.278], [-6.555, 9.27, -1.092], [-6.555, 3.09, -1.092], [-10.925, 9.27, -1.092], [-2.185, 3.09, -1.092], [-8.74, 4.635, -1.092], [-4.37, 4.635, -1.092], [-8.74, 10.816, -1.092], [0.0, 4.635, -1.092], [-8.74, 6.18, 1.092], [-4.37, 6.18, 1.092], [0.0, 0.0, 1.092], [0.0, 6.18, 1.092], [-6.555, 7.725, 1.092], [-2.185, 7.725, 1.092], [-10.925, 7.725, 1.092], [-2.185, 1.545, 1.092], [-6.555, 9.27, 3.278], [-6.555, 3.09, 3.278], [2.185, 3.09, 3.278], [-2.185, 3.09, 3.278], [-8.74, 4.635, 3.278], [-4.37, 4.635, 3.278], [-8.74, 10.816, 3.278], [0.0, 4.635, 3.278], [-8.74, 6.18, 5.463], [-4.37, 6.18, 5.463], [0.0, 0.0, 5.463], [0.0, 6.18, 5.463], [-6.555, 7.725, 5.463], [-2.185, 7.725, 5.463], [-10.925, 7.725, 5.463], [-2.185, 1.545, 5.463], [-4.433, 4.518, 7.498], [-2.141, 3.16, 7.598], [-8.651, 10.831, 7.633], [-8.784, 4.604, 7.634], [-2.281, 9.217, 7.642], [0.076, 4.656, 7.667], [-10.83, 9.285, 7.691], [-6.552, 9.177, 7.758], [0.133, 0.263, 9.595], [-4.595, 6.082, 9.555], [-2.306, 7.558, 9.736], [-2.137, 1.685, 9.777], [0.057, 6.266, 9.816], [-8.752, 6.062, 9.858], [-10.743, 7.872, 9.98], [-6.683, 7.737, 10.104], [-4.328, 4.353, 11.572], [-9.008, 4.209, 11.828], [-2.249, 9.076, 11.928], [-9.052, 11.599, 11.969], [-4.656, 7.243, 12.044], [-1.227, 2.366, 12.24], [-0.329, 4.93, 12.17], [-9.46, 8.888, 12.312], [-7.396, 7.061, 13.741], [-7.408, 9.846, 13.687], [-2.93, 4.919, 13.839], [1.24, 2.828, 13.925], [-2.996, 7.636, 13.848], [-11.737, 6.264, 13.91], [-3.086, 2.158, 13.884], [-7.284, 4.481, 13.973], [1.358, 5.539, 14.088], [-5.285, 5.75, 14.237], [-5.375, 8.434, 14.348], [-0.98, 0.801, 14.43], [-5.337, 2.959, 14.442], [-9.786, 7.581, 14.458], [-1.018, 6.48, 14.47], [-9.658, 4.978, 14.544], [-9.827, 10.354, 14.557], [-1.095, 3.422, 14.762], [-8.001, 8.454, 16.029], [-3.639, 9.123, 16.045], [-3.648, 6.347, 16.094], [0.727, 4.294, 16.165], [-8.051, 11.143, 16.15], [0.703, 7.004, 16.154], [-3.658, 3.588, 16.181], [0.673, 1.491, 16.244], [-7.994, 5.699, 16.201], [-5.963, 4.33, 16.677], [-10.368, 6.353, 16.701], [-5.973, 7.065, 16.687], [-1.65, 2.2, 16.808], [-1.631, 4.98, 16.761], [-10.384, 9.044, 16.779], [-6.013, 9.764, 16.747], [2.733, 5.632, 16.8], [-1.647, 7.715, 16.783], [-13.013, 6.366, 18.461], [-4.268, 2.253, 18.434], [-8.636, 4.329, 18.412], [0.082, 2.908, 18.493], [-4.27, 4.998, 18.434], [-8.657, 7.071, 18.426], [-8.66, 9.789, 18.482], [0.066, 5.648, 18.519], [-4.283, 7.742, 18.443], [2.117, 4.308, 19.042], [-2.24, 6.397, 19.005], [-6.601, 8.445, 18.974], [-6.611, 11.166, 19.037], [2.108, 7.029, 19.078], [-2.245, 9.133, 19.017], [-11.006, 7.717, 19.09], [-2.27, 3.603, 19.089], [-6.626, 5.687, 19.038], [-9.27, 8.457, 20.714], [-0.53, 4.33, 20.745], [-4.889, 6.408, 20.696], [-9.282, 11.196, 20.755], [-0.535, 7.076, 20.747], [-4.9, 9.149, 20.719], [-9.273, 5.683, 20.776], [-0.552, 1.555, 20.808], [-4.908, 3.625, 20.759], [-11.606, 6.39, 21.321], [-2.864, 2.275, 21.329], [-7.222, 4.337, 21.286], [-7.237, 7.089, 21.321], [1.486, 2.948, 21.354], [-2.881, 5.019, 21.347], [-7.254, 9.805, 21.348], [1.472, 5.674, 21.383], [-2.884, 7.76, 21.327]]}}, {"contact_face": "(113)", "contact_strains_percent": [1.8, -1.2], "area_angstrom2": 108.0, "formula": "Al46Sb49Si64Ti38", "electron_barrier_eV": 0.91, "hole_barrier_eV": 0.66, "interface_energy_J_per_m2": 1.46, "k_mesh": [4, 2, 1], "largest_force_eV_per_angstrom": 0.176, "relaxation_settled": true, "thickest_mixed_layer_angstrom": 0.7, "contact_atoms": 102, "contact_atoms_over_3.6_angstrom_from_the_semiconductors": 65, "structure_from_the_learned_potential": {"lattice_angstrom": [[-4.37, 6.18, 0.0], [-13.11, -6.18, 0.0], [-4.529, -4.257, 39.29]], "species": ["Ti", "Ti", "Ti", "Ti", "Ti", "Ti", "Si", "Si", "Si", "Si", "Si", "Si", "Si", "Si", "Si", "Si", "Ti", "Si", "Ti", "Ti", "Si", "Ti", "Ti", "Ti", "Si", "Sb", "Al", "Ti", "Sb", "Sb", "Sb", "Al", "Sb", "Sb", "Sb", "Sb", "Al", "Al", "Al", "Al", "Sb", "Al", "Al", "Al", "Sb", "Sb", "Sb", "Sb", "Al", "Al", "Al", "Al", "Al", "Sb", "Sb", "Sb", "Sb", "Al", "Al", "Al", "Al", "Sb", "Sb", "Sb", "Sb", "Al", "Al", "Al", "Al", "Sb", "Sb", "Sb", "Sb", "Al", "Al", "Al", "Al", "Sb", "Sb", "Sb", "Sb", "Al", "Al", "Al", "Al", "Sb", "Sb", "Sb", "Sb", "Al", "Al", "Al", "Al", "Sb", "Sb", "Sb", "Sb", "Sb", "Sb", "Sb", "Al", "Al", "Sb", "Al", "Al", "Al", "Al", "Al", "Sb", "Al", "Sb", "Sb", "Sb", "Sb", "Ti", "Sb", "Sb", "Sb", "Al", "Al", "Al", "Al", "Si", "Si", "Si", "Ti", "Ti", "Ti", "Ti", "Ti", "Ti", "Si", "Si", "Si", "Si", "Si", "Si", "Si", "Si", "Si", "Si", "Si", "Si", "Ti", "Ti", "Ti", "Ti", "Ti", "Ti", "Si", "Si", "Si", "Si", "Si", "Si", "Si", "Si", "Si", "Si", "Si", "Si", "Ti", "Ti", "Ti", "Ti", "Ti", "Ti", "Si", "Si", "Si", "Si", "Si", "Si", "Si", "Si", "Si", "Si", "Si", "Si", "Ti", "Ti", "Ti", "Ti", "Ti", "Ti", "Si", "Si", "Si", "Si", "Si", "Si", "Si", "Si", "Si", "Si", "Si", "Si"], "cartesian_positions_angstrom": [[-5.336, 1.57, -16.298], [-14.061, -2.556, -16.258], [-9.725, -0.507, -16.236], [-7.713, 3.646, -15.727], [-12.014, 1.597, -15.648], [-16.35, -0.507, -15.612], [-11.454, -2.562, -15.556], [-2.603, 1.612, -15.506], [-6.965, -0.482, -15.436], [-5.127, 3.665, -15.025], [-9.343, 1.595, -14.923], [-4.412, -0.392, -14.881], [-13.683, -0.499, -14.818], [-13.087, -4.614, -14.787], [-8.642, -2.466, -14.762], [-6.933, 1.654, -14.307], [-10.42, -4.498, -14.067], [-15.276, -2.601, -14.011], [-6.083, -2.49, -14.009], [-1.679, -0.349, -14.003], [-10.541, -1.49, -13.625], [-4.063, 1.725, -13.434], [-12.728, -2.671, -13.245], [-8.369, -0.314, -13.172], [-4.118, 4.465, -13.095], [-7.982, 4.314, -12.844], [-12.957, 0.109, -12.433], [-8.506, -3.118, -12.289], [-10.557, 1.496, -12.092], [-1.583, 1.71, -12.063], [-6.361, 1.511, -11.804], [-6.098, -1.152, -11.684], [-11.017, -4.759, -11.539], [-4.328, 4.742, -10.074], [-13.116, -1.459, -10.045], [-8.67, -1.411, -10.017], [-2.198, 3.118, -9.831], [-6.534, 3.258, -9.754], [-10.957, 2.901, -9.726], [-10.889, -2.938, -9.687], [-4.5, -1.611, -9.566], [-4.344, 6.124, -7.733], [-13.166, -0.049, -7.705], [-8.705, -0.002, -7.662], [-2.142, 1.543, -7.668], [-6.566, 1.588, -7.661], [-10.924, -4.62, -7.607], [-10.965, 1.42, -7.569], [-4.385, 0.086, -7.556], [-10.925, 3.09, -5.463], [-6.555, 3.09, -5.463], [-2.185, 3.09, -5.463], [-10.925, -3.09, -5.463], [-13.11, -1.545, -5.463], [-8.74, -1.545, -5.463], [-4.37, -1.545, -5.463], [-4.37, 4.635, -5.463], [-4.37, 0.0, -3.278], [0.0, 0.0, -3.278], [-13.11, 0.0, -3.278], [-8.74, 0.0, -3.278], [-10.925, 1.545, -3.278], [-6.555, 1.545, -3.278], [-2.185, 1.545, -3.278], [-10.925, -4.635, -3.278], [-2.185, 3.09, -1.092], [-10.925, -3.09, -1.092], [-6.555, -3.09, -1.092], [-6.555, 3.09, -1.092], [-4.37, -1.545, -1.092], [-4.37, 4.635, -1.092], [-13.11, -1.545, -1.092], [-8.74, -1.545, -1.092], [-13.11, 0.0, 1.092], [-8.74, 0.0, 1.092], [-4.37, 0.0, 1.092], [0.0, 0.0, 1.092], [-2.185, 1.545, 1.092], [-10.925, -4.635, 1.092], [-10.925, 1.545, 1.092], [-6.555, 1.545, 1.092], [-6.555, -3.09, 3.278], [-6.555, 3.09, 3.278], [-2.185, 3.09, 3.278], [-10.925, -3.09, 3.278], [-13.11, -1.545, 3.278], [-8.74, -1.545, 3.278], [-4.37, -1.545, 3.278], [-4.37, 4.635, 3.278], [-4.37, 0.0, 5.463], [-4.37, 6.18, 5.463], [-13.11, 0.0, 5.463], [-8.74, 0.0, 5.463], [-10.925, 1.545, 5.463], [-6.555, 1.545, 5.463], [-2.185, 1.545, 5.463], [-10.925, -4.635, 5.463], [-13.146, -1.624, 7.571], [-8.665, -1.57, 7.604], [-4.352, 4.601, 7.616], [-10.877, -3.043, 7.618], [-6.579, 3.102, 7.657], [-4.394, -1.542, 7.684], [-2.215, 3.026, 7.681], [-10.892, 3.027, 7.692], [-13.073, -6.028, 9.623], [-13.315, -0.062, 9.666], [-8.631, -0.025, 9.762], [-10.95, 1.338, 9.854], [-4.478, 0.012, 9.865], [-2.234, 1.5, 9.889], [-10.947, -4.388, 9.916], [-6.566, 1.704, 9.924], [-8.493, -1.833, 11.712], [-12.977, 1.562, 11.914], [-4.579, 5.088, 12.052], [-14.164, -1.038, 12.058], [-4.953, -1.105, 12.29], [-10.918, -2.762, 12.478], [-1.312, 1.511, 12.466], [-6.337, 2.814, 12.496], [-10.166, 1.276, 12.617], [-11.916, -0.5, 13.404], [-3.301, 2.886, 13.473], [-7.756, 1.057, 13.554], [-11.345, -5.114, 13.582], [-2.58, -0.91, 13.73], [-6.92, -2.759, 13.761], [-13.572, -2.831, 14.174], [-5.012, 1.082, 14.238], [-9.352, -0.844, 14.273], [-8.621, 3.224, 14.326], [-13.097, 1.421, 14.409], [-4.067, 5.289, 14.596], [-2.246, 1.231, 15.015], [-10.968, -2.908, 15.055], [-6.685, -0.745, 15.173], [-6.074, 3.244, 15.179], [-10.431, 1.269, 15.227], [-14.772, -0.822, 15.217], [-12.795, -4.879, 15.717], [-4.037, -0.815, 15.792], [-8.428, -2.803, 15.816], [-12.113, -0.775, 15.966], [-3.343, 3.312, 16.003], [-7.752, 1.29, 16.082], [-5.695, 5.392, 16.536], [-10.061, 3.354, 16.581], [-14.435, 1.286, 16.576], [-13.732, -2.826, 16.759], [-4.998, 1.281, 16.789], [-9.393, -0.752, 16.805], [-16.073, -0.749, 17.348], [-7.336, 3.387, 17.369], [-11.729, 1.318, 17.354], [-11.168, -2.818, 17.536], [-2.423, 1.3, 17.521], [-6.796, -0.756, 17.597], [-13.499, -0.733, 18.111], [-4.759, 3.377, 18.114], [-9.156, 1.326, 18.159], [-12.814, -4.853, 18.31], [-4.067, -0.731, 18.349], [-8.444, -2.788, 18.354], [-10.795, -0.724, 18.923], [-15.14, -2.781, 18.909], [-6.402, 1.345, 18.94], [-14.462, 1.348, 19.115], [-5.698, 5.469, 19.099], [-10.078, 3.412, 19.128], [-12.431, -2.767, 19.701], [-3.675, 1.367, 19.72], [-8.074, -0.69, 19.738], [-11.865, 1.366, 19.848], [-16.246, -0.698, 19.857], [-7.503, 3.42, 19.874], [-9.87, -2.741, 20.457], [-1.102, 1.376, 20.468], [-5.475, -0.684, 20.48], [-13.525, -0.688, 20.652], [-4.773, 3.441, 20.656], [-9.149, 1.388, 20.675], [-7.132, -2.72, 21.233], [-11.495, -4.789, 21.246], [-2.741, -0.654, 21.224], [-10.811, -0.653, 21.457], [-15.187, -2.737, 21.468], [-6.416, 1.392, 21.488], [-13.144, 1.424, 21.983], [-4.397, 5.548, 22.024], [-8.761, 3.474, 22.053], [-8.193, -0.627, 22.236], [-12.612, -2.726, 22.212], [-3.817, 1.425, 22.269], [-10.572, 1.45, 22.771], [-14.937, -0.628, 22.766], [-6.138, 3.508, 22.765]]}, "structure_relaxed_in_r2scan": {"lattice_angstrom": [[-4.37, 6.18, 0.0], [-13.11, -6.18, 0.0], [-4.584, -4.278, 39.325]], "species": ["Ti", "Ti", "Ti", "Ti", "Ti", "Ti", "Si", "Si", "Si", "Si", "Si", "Si", "Si", "Si", "Si", "Si", "Ti", "Si", "Ti", "Ti", "Si", "Ti", "Ti", "Ti", "Si", "Sb", "Al", "Ti", "Sb", "Sb", "Sb", "Al", "Sb", "Sb", "Sb", "Sb", "Al", "Al", "Al", "Al", "Sb", "Al", "Al", "Al", "Sb", "Sb", "Sb", "Sb", "Al", "Al", "Al", "Al", "Al", "Sb", "Sb", "Sb", "Sb", "Al", "Al", "Al", "Al", "Sb", "Sb", "Sb", "Sb", "Al", "Al", "Al", "Al", "Sb", "Sb", "Sb", "Sb", "Al", "Al", "Al", "Al", "Sb", "Sb", "Sb", "Sb", "Al", "Al", "Al", "Al", "Sb", "Sb", "Sb", "Sb", "Al", "Al", "Al", "Al", "Sb", "Sb", "Sb", "Sb", "Sb", "Sb", "Sb", "Al", "Al", "Sb", "Al", "Al", "Al", "Al", "Al", "Sb", "Al", "Sb", "Sb", "Sb", "Sb", "Ti", "Sb", "Sb", "Sb", "Al", "Al", "Al", "Al", "Si", "Si", "Si", "Ti", "Ti", "Ti", "Ti", "Ti", "Ti", "Si", "Si", "Si", "Si", "Si", "Si", "Si", "Si", "Si", "Si", "Si", "Si", "Ti", "Ti", "Ti", "Ti", "Ti", "Ti", "Si", "Si", "Si", "Si", "Si", "Si", "Si", "Si", "Si", "Si", "Si", "Si", "Ti", "Ti", "Ti", "Ti", "Ti", "Ti", "Si", "Si", "Si", "Si", "Si", "Si", "Si", "Si", "Si", "Si", "Si", "Si", "Ti", "Ti", "Ti", "Ti", "Ti", "Ti", "Si", "Si", "Si", "Si", "Si", "Si", "Si", "Si", "Si", "Si", "Si", "Si"], "cartesian_positions_angstrom": [[-5.312, 1.581, -16.303], [-14.069, -2.546, -16.275], [-9.73, -0.504, -16.222], [-7.716, 3.654, -15.744], [-12.023, 1.604, -15.657], [-16.351, -0.496, -15.63], [-11.468, -2.54, -15.557], [-2.625, 1.638, -15.523], [-6.966, -0.474, -15.455], [-5.115, 3.697, -15.038], [-9.335, 1.623, -14.942], [-4.426, -0.391, -14.864], [-13.718, -0.49, -14.825], [-13.114, -4.584, -14.857], [-8.645, -2.461, -14.784], [-6.938, 1.683, -14.313], [-10.433, -4.499, -14.063], [-15.336, -2.584, -14.017], [-6.1, -2.487, -14.02], [-1.693, -0.327, -14.037], [-10.538, -1.48, -13.615], [-4.083, 1.728, -13.484], [-12.712, -2.712, -13.287], [-8.357, -0.334, -13.253], [-4.124, 4.578, -13.089], [-7.939, 4.246, -12.915], [-12.925, 0.072, -12.477], [-8.474, -3.117, -12.354], [-10.545, 1.499, -12.084], [-1.609, 1.744, -12.105], [-6.365, 1.511, -11.799], [-6.058, -1.13, -11.749], [-11.022, -4.782, -11.55], [-4.314, 4.738, -10.023], [-13.105, -1.432, -10.032], [-8.662, -1.464, -10.01], [-2.18, 3.134, -9.842], [-6.536, 3.273, -9.758], [-10.97, 2.876, -9.725], [-10.892, -2.955, -9.687], [-4.526, -1.618, -9.586], [-4.357, 6.128, -7.714], [-13.161, -0.04, -7.696], [-8.703, -0.024, -7.679], [-2.15, 1.547, -7.672], [-6.582, 1.594, -7.66], [-10.937, -4.621, -7.6], [-10.957, 1.41, -7.552], [-4.394, 0.087, -7.57], [-10.925, 3.09, -5.463], [-6.555, 3.09, -5.463], [-2.185, 3.09, -5.463], [-10.925, -3.09, -5.463], [-13.11, -1.545, -5.463], [-8.74, -1.545, -5.463], [-4.37, -1.545, -5.463], [-4.37, 4.635, -5.463], [-4.37, 0.0, -3.278], [0.0, 0.0, -3.278], [-13.11, 0.0, -3.278], [-8.74, 0.0, -3.278], [-10.925, 1.545, -3.278], [-6.555, 1.545, -3.278], [-2.185, 1.545, -3.278], [-10.925, -4.635, -3.278], [-2.185, 3.09, -1.092], [-10.925, -3.09, -1.092], [-6.555, -3.09, -1.092], [-6.555, 3.09, -1.092], [-4.37, -1.545, -1.092], [-4.37, 4.635, -1.092], [-13.11, -1.545, -1.092], [-8.74, -1.545, -1.092], [-13.11, 0.0, 1.092], [-8.74, 0.0, 1.092], [-4.37, 0.0, 1.092], [0.0, 0.0, 1.092], [-2.185, 1.545, 1.092], [-10.925, -4.635, 1.092], [-10.925, 1.545, 1.092], [-6.555, 1.545, 1.092], [-6.555, -3.09, 3.278], [-6.555, 3.09, 3.278], [-2.185, 3.09, 3.278], [-10.925, -3.09, 3.278], [-13.11, -1.545, 3.278], [-8.74, -1.545, 3.278], [-4.37, -1.545, 3.278], [-4.37, 4.635, 3.278], [-4.37, 0.0, 5.463], [-4.37, 6.18, 5.463], [-13.11, 0.0, 5.463], [-8.74, 0.0, 5.463], [-10.925, 1.545, 5.463], [-6.555, 1.545, 5.463], [-2.185, 1.545, 5.463], [-10.925, -4.635, 5.463], [-13.137, -1.611, 7.57], [-8.661, -1.554, 7.606], [-4.348, 4.597, 7.611], [-10.871, -3.035, 7.623], [-6.568, 3.094, 7.663], [-4.384, -1.548, 7.671], [-2.201, 3.036, 7.679], [-10.889, 3.031, 7.695], [-13.033, -6.028, 9.606], [-13.27, -0.017, 9.639], [-8.603, -0.026, 9.78], [-10.913, 1.347, 9.838], [-4.433, 0.002, 9.864], [-2.201, 1.502, 9.876], [-10.943, -4.38, 9.916], [-6.519, 1.71, 9.94], [-8.465, -1.872, 11.685], [-12.999, 1.559, 11.936], [-4.619, 5.215, 12.076], [-14.17, -1.011, 12.017], [-4.907, -1.118, 12.31], [-10.91, -2.783, 12.464], [-1.412, 1.587, 12.496], [-6.279, 2.81, 12.524], [-10.224, 1.261, 12.643], [-11.925, -0.524, 13.375], [-3.446, 2.926, 13.476], [-7.764, 1.072, 13.539], [-11.338, -5.104, 13.62], [-2.567, -0.899, 13.765], [-6.858, -2.704, 13.74], [-13.523, -2.798, 14.18], [-4.997, 1.04, 14.239], [-9.333, -0.865, 14.229], [-8.557, 3.203, 14.338], [-13.022, 1.421, 14.413], [-4.04, 5.252, 14.623], [-2.278, 1.254, 14.978], [-10.939, -2.902, 15.046], [-6.71, -0.765, 15.201], [-6.064, 3.226, 15.199], [-10.375, 1.267, 15.229], [-14.743, -0.826, 15.221], [-12.753, -4.871, 15.732], [-3.988, -0.806, 15.816], [-8.387, -2.805, 15.802], [-12.101, -0.769, 15.96], [-3.327, 3.302, 16.016], [-7.743, 1.284, 16.084], [-5.69, 5.4, 16.552], [-10.043, 3.363, 16.587], [-14.411, 1.295, 16.575], [-13.75, -2.828, 16.767], [-5.01, 1.267, 16.801], [-9.393, -0.746, 16.795], [-16.073, -0.75, 17.367], [-7.348, 3.382, 17.382], [-11.721, 1.309, 17.366], [-11.15, -2.823, 17.538], [-2.43, 1.296, 17.543], [-6.784, -0.764, 17.625], [-13.492, -0.732, 18.118], [-4.754, 3.375, 18.134], [-9.134, 1.325, 18.172], [-12.837, -4.854, 18.319], [-4.084, -0.736, 18.357], [-8.452, -2.793, 18.362], [-10.8, -0.728, 18.924], [-15.156, -2.782, 18.927], [-6.42, 1.344, 18.956], [-14.49, 1.344, 19.123], [-5.738, 5.464, 19.122], [-10.1, 3.4, 19.143], [-12.457, -2.77, 19.707], [-3.71, 1.359, 19.737], [-8.09, -0.698, 19.744], [-11.871, 1.351, 19.875], [-16.255, -0.706, 19.881], [-7.51, 3.418, 19.896], [-9.874, -2.749, 20.476], [-1.117, 1.375, 20.502], [-5.5, -0.684, 20.495], [-13.557, -0.698, 20.669], [-4.793, 3.437, 20.694], [-9.174, 1.375, 20.689], [-7.162, -2.728, 21.248], [-11.516, -4.799, 21.268], [-2.778, -0.662, 21.256], [-10.851, -0.66, 21.47], [-15.235, -2.742, 21.495], [-6.476, 1.395, 21.5], [-13.173, 1.411, 22.011], [-4.466, 5.546, 22.063], [-8.827, 3.479, 22.036], [-8.243, -0.638, 22.247], [-12.638, -2.733, 22.222], [-3.854, 1.409, 22.319], [-10.607, 1.445, 22.783], [-14.957, -0.633, 22.799], [-6.193, 3.508, 22.796]]}}, {"contact_face": "(010)", "contact_strains_percent": [3.4, 2.6], "area_angstrom2": 108.0, "formula": "Al50Sb48Si56Ti30", "electron_barrier_eV": 0.95, "hole_barrier_eV": 0.62, "interface_energy_J_per_m2": 1.27, "k_mesh": [4, 2, 1], "largest_force_eV_per_angstrom": 0.067, "relaxation_settled": true, "thickest_mixed_layer_angstrom": 0.0, "contact_atoms": 86, "contact_atoms_over_3.6_angstrom_from_the_semiconductors": 53, "structure_from_the_learned_potential": {"lattice_angstrom": [[-8.74, 0.0, 0.0], [-4.37, -12.361, 0.0], [-4.297, -1.655, 38.145]], "species": ["Ti", "Ti", "Ti", "Ti", "Ti", "Si", "Si", "Si", "Si", "Si", "Si", "Si", "Si", "Si", "Si", "Ti", "Ti", "Ti", "Ti", "Ti", "Si", "Si", "Si", "Al", "Sb", "Al", "Al", "Al", "Sb", "Sb", "Sb", "Sb", "Al", "Sb", "Sb", "Al", "Sb", "Al", "Al", "Al", "Al", "Sb", "Sb", "Al", "Sb", "Al", "Sb", "Al", "Al", "Al", "Al", "Sb", "Sb", "Sb", "Sb", "Al", "Al", "Al", "Al", "Sb", "Sb", "Sb", "Sb", "Al", "Al", "Al", "Al", "Sb", "Sb", "Sb", "Sb", "Al", "Al", "Al", "Al", "Sb", "Sb", "Sb", "Sb", "Al", "Al", "Al", "Al", "Sb", "Sb", "Sb", "Sb", "Al", "Al", "Al", "Al", "Sb", "Sb", "Sb", "Sb", "Al", "Sb", "Sb", "Al", "Al", "Sb", "Sb", "Al", "Al", "Al", "Sb", "Sb", "Al", "Al", "Sb", "Sb", "Al", "Sb", "Sb", "Sb", "Al", "Sb", "Al", "Al", "Al", "Al", "Si", "Si", "Si", "Ti", "Ti", "Ti", "Ti", "Ti", "Si", "Si", "Si", "Si", "Si", "Si", "Si", "Si", "Si", "Si", "Ti", "Ti", "Ti", "Ti", "Ti", "Si", "Si", "Si", "Si", "Si", "Si", "Si", "Si", "Si", "Si", "Ti", "Ti", "Ti", "Ti", "Ti", "Si", "Si", "Si", "Si", "Si", "Si", "Si", "Si", "Si", "Si", "Ti", "Ti", "Ti", "Ti", "Ti", "Si", "Si", "Si", "Si", "Si", "Si", "Si", "Si", "Si", "Si"], "cartesian_positions_angstrom": [[-6.306, -7.612, -15.9], [-1.943, -0.171, -15.902], [-6.332, -2.685, -15.888], [-1.961, -5.142, -15.824], [-10.671, -10.08, -15.783], [-4.131, -1.432, -15.146], [-8.527, -3.897, -15.056], [-8.476, -8.814, -15.029], [-4.141, -6.372, -14.98], [-4.109, -11.349, -14.972], [-6.279, -10.07, -14.835], [-6.365, -5.14, -14.795], [-10.641, -7.596, -14.658], [-1.994, -2.735, -14.606], [-6.288, -0.216, -14.541], [-8.564, -1.474, -13.873], [-8.438, -11.286, -13.9], [-4.251, -3.887, -13.877], [-4.123, -8.85, -13.787], [-8.466, -6.309, -13.742], [-2.169, -0.57, -13.319], [-6.396, -7.78, -13.295], [-6.346, -2.573, -13.279], [-4.51, -1.136, -12.394], [-1.996, -4.738, -12.282], [-4.219, -11.714, -12.268], [-4.273, -6.481, -12.208], [-10.5, -7.562, -12.159], [-10.658, -10.321, -12.112], [-6.489, -10.214, -12.024], [-6.526, -4.889, -11.944], [-8.661, -1.441, -10.116], [-2.03, -3.152, -9.988], [-8.827, -7.569, -9.861], [-4.296, -1.708, -9.811], [-6.567, -3.116, -9.797], [-4.335, -7.665, -9.707], [-10.889, -9.263, -9.614], [-6.624, -9.05, -9.629], [-8.759, -0.089, -7.741], [-4.344, -0.056, -7.68], [-2.161, -4.556, -7.681], [-6.555, -10.841, -7.652], [-8.788, -6.138, -7.617], [-6.587, -4.64, -7.613], [-4.346, -6.095, -7.587], [-10.928, -10.93, -7.578], [-6.555, -3.09, -5.463], [-2.185, -3.09, -5.463], [-6.555, -9.27, -5.463], [-10.925, -9.27, -5.463], [-8.74, -7.725, -5.463], [-4.37, -7.725, -5.463], [-4.37, -1.545, -5.463], [-8.74, -1.545, -5.463], [-4.37, 0.0, -3.278], [0.0, 0.0, -3.278], [-4.37, -6.18, -3.278], [-8.74, -6.18, -3.278], [-6.555, -4.635, -3.278], [-2.185, -4.635, -3.278], [-6.555, -10.816, -3.278], [-10.925, -10.816, -3.278], [-6.555, -9.27, -1.092], [-10.925, -9.27, -1.092], [-2.185, -3.09, -1.092], [-6.555, -3.09, -1.092], [-4.37, -1.545, -1.092], [-8.74, -1.545, -1.092], [-4.37, -7.725, -1.092], [-8.74, -7.725, -1.092], [-4.37, -6.18, 1.092], [-8.74, -6.18, 1.092], [0.0, 0.0, 1.092], [-4.37, 0.0, 1.092], [-6.555, -10.816, 1.092], [-10.925, -10.816, 1.092], [-2.185, -4.635, 1.092], [-6.555, -4.635, 1.092], [-2.185, -3.09, 3.278], [-6.555, -3.09, 3.278], [-10.925, -9.27, 3.278], [-6.555, -9.27, 3.278], [-4.37, -7.725, 3.278], [-8.74, -7.725, 3.278], [-8.74, -1.545, 3.278], [-4.37, -1.545, 3.278], [0.0, 0.0, 5.463], [-4.37, 0.0, 5.463], [-8.74, -6.18, 5.463], [-4.37, -6.18, 5.463], [-2.185, -4.635, 5.463], [-6.555, -4.635, 5.463], [-10.925, -10.816, 5.463], [-6.555, -10.816, 5.463], [-6.55, -9.213, 7.579], [-4.335, -7.756, 7.609], [-8.736, -7.709, 7.629], [-10.889, -9.258, 7.627], [-2.225, -3.098, 7.628], [-8.76, -1.598, 7.649], [-4.391, -1.524, 7.704], [-6.549, -3.122, 7.706], [-4.423, -12.241, 9.681], [-8.769, -12.139, 9.756], [-2.242, -4.706, 9.761], [-6.574, -10.624, 9.794], [-8.755, -6.218, 9.832], [-4.354, -6.35, 9.858], [-11.022, -10.694, 9.865], [-6.514, -4.769, 9.88], [-2.338, -3.121, 11.884], [-8.768, -7.783, 12.128], [-3.855, -0.855, 12.226], [-8.613, -0.606, 12.281], [-6.457, -9.365, 12.27], [-4.236, -7.527, 12.339], [-3.936, -10.19, 12.459], [-6.281, -4.436, 12.553], [-8.572, -3.221, 12.648], [-10.52, -11.623, 12.692], [-8.42, -5.601, 13.548], [-4.198, -3.539, 13.561], [-8.388, -10.436, 13.651], [-6.225, -1.894, 14.058], [-6.255, -11.697, 14.078], [-10.581, -9.234, 14.088], [-6.309, -6.81, 14.182], [-1.816, -4.326, 14.28], [-4.055, -5.643, 14.963], [-4.05, -10.487, 14.988], [-4.04, -0.623, 15.06], [-8.442, -8.057, 15.104], [-8.403, -3.031, 15.107], [-6.243, -9.259, 15.302], [-10.613, -11.756, 15.337], [-10.625, -6.811, 15.354], [-1.846, -1.816, 15.388], [-6.247, -4.336, 15.425], [-4.04, -3.075, 16.151], [-8.439, -5.562, 16.183], [-4.071, -8.039, 16.178], [-8.418, -0.584, 16.187], [-8.419, -10.524, 16.212], [-6.232, -11.735, 16.909], [-6.232, -1.866, 16.89], [-1.869, -4.304, 16.958], [-6.25, -6.788, 16.938], [-10.617, -9.272, 16.897], [-4.06, -10.492, 17.498], [-4.043, -0.624, 17.545], [-8.421, -3.065, 17.571], [-4.059, -5.549, 17.486], [-8.435, -8.038, 17.563], [-10.61, -11.742, 18.163], [-1.868, -1.836, 18.222], [-6.244, -4.319, 18.215], [-10.622, -6.796, 18.175], [-6.239, -9.261, 18.195], [-8.421, -0.6, 18.928], [-4.053, -3.09, 18.926], [-8.432, -5.563, 18.935], [-4.063, -8.022, 18.925], [-8.42, -10.507, 18.946], [-6.229, -11.733, 19.567], [-6.235, -1.848, 19.515], [-1.871, -4.319, 19.53], [-6.246, -6.795, 19.551], [-10.613, -9.263, 19.517], [-4.037, -0.611, 20.28], [-8.42, -3.079, 20.26], [-4.071, -5.554, 20.269], [-8.421, -8.04, 20.287], [-4.055, -10.484, 20.27], [-1.864, -1.846, 21.003], [-6.247, -4.329, 20.98], [-10.625, -6.802, 20.879], [-6.234, -9.259, 20.968], [-10.602, -11.726, 20.861], [-8.431, -0.598, 21.525], [-4.062, -3.087, 21.54], [-8.439, -5.567, 21.535], [-4.067, -8.028, 21.565], [-8.397, -10.504, 21.58]]}, "structure_relaxed_in_r2scan": {"lattice_angstrom": [[-8.74, 0.0, 0.0], [-4.37, -12.361, 0.0], [-4.326, -1.659, 38.197]], "species": ["Ti", "Ti", "Ti", "Ti", "Ti", "Si", "Si", "Si", "Si", "Si", "Si", "Si", "Si", "Si", "Si", "Ti", "Ti", "Ti", "Ti", "Ti", "Si", "Si", "Si", "Al", "Sb", "Al", "Al", "Al", "Sb", "Sb", "Sb", "Sb", "Al", "Sb", "Sb", "Al", "Sb", "Al", "Al", "Al", "Al", "Sb", "Sb", "Al", "Sb", "Al", "Sb", "Al", "Al", "Al", "Al", "Sb", "Sb", "Sb", "Sb", "Al", "Al", "Al", "Al", "Sb", "Sb", "Sb", "Sb", "Al", "Al", "Al", "Al", "Sb", "Sb", "Sb", "Sb", "Al", "Al", "Al", "Al", "Sb", "Sb", "Sb", "Sb", "Al", "Al", "Al", "Al", "Sb", "Sb", "Sb", "Sb", "Al", "Al", "Al", "Al", "Sb", "Sb", "Sb", "Sb", "Al", "Sb", "Sb", "Al", "Al", "Sb", "Sb", "Al", "Al", "Al", "Sb", "Sb", "Al", "Al", "Sb", "Sb", "Al", "Sb", "Sb", "Sb", "Al", "Sb", "Al", "Al", "Al", "Al", "Si", "Si", "Si", "Ti", "Ti", "Ti", "Ti", "Ti", "Si", "Si", "Si", "Si", "Si", "Si", "Si", "Si", "Si", "Si", "Ti", "Ti", "Ti", "Ti", "Ti", "Si", "Si", "Si", "Si", "Si", "Si", "Si", "Si", "Si", "Si", "Ti", "Ti", "Ti", "Ti", "Ti", "Si", "Si", "Si", "Si", "Si", "Si", "Si", "Si", "Si", "Si", "Ti", "Ti", "Ti", "Ti", "Ti", "Si", "Si", "Si", "Si", "Si", "Si", "Si", "Si", "Si", "Si"], "cartesian_positions_angstrom": [[-6.278, -7.599, -15.865], [-1.926, -0.159, -15.88], [-6.289, -2.679, -15.878], [-1.945, -5.143, -15.761], [-10.64, -10.079, -15.767], [-4.107, -1.436, -15.156], [-8.52, -3.886, -15.071], [-8.473, -8.798, -15.045], [-4.126, -6.36, -15.0], [-4.085, -11.326, -14.989], [-6.268, -10.047, -14.823], [-6.35, -5.121, -14.775], [-10.641, -7.598, -14.637], [-2.001, -2.705, -14.546], [-6.262, -0.222, -14.544], [-8.562, -1.442, -13.913], [-8.422, -11.277, -13.907], [-4.249, -3.88, -13.87], [-4.111, -8.828, -13.79], [-8.468, -6.303, -13.732], [-2.128, -0.531, -13.302], [-6.383, -7.767, -13.268], [-6.369, -2.574, -13.282], [-4.54, -1.097, -12.422], [-1.992, -4.779, -12.283], [-4.248, -11.734, -12.239], [-4.278, -6.474, -12.187], [-10.58, -7.635, -12.157], [-10.632, -10.408, -12.096], [-6.497, -10.194, -12.031], [-6.57, -4.9, -11.946], [-8.677, -1.43, -10.1], [-2.05, -3.155, -10.014], [-8.842, -7.578, -9.88], [-4.323, -1.692, -9.841], [-6.583, -3.118, -9.805], [-4.338, -7.669, -9.706], [-10.895, -9.296, -9.645], [-6.631, -9.049, -9.625], [-8.757, -0.087, -7.731], [-4.352, -0.053, -7.687], [-2.165, -4.551, -7.69], [-6.558, -10.842, -7.653], [-8.791, -6.14, -7.627], [-6.589, -4.641, -7.619], [-4.344, -6.096, -7.59], [-10.934, -10.919, -7.575], [-6.555, -3.09, -5.463], [-2.185, -3.09, -5.463], [-6.555, -9.27, -5.463], [-10.925, -9.27, -5.463], [-8.74, -7.725, -5.463], [-4.37, -7.725, -5.463], [-4.37, -1.545, -5.463], [-8.74, -1.545, -5.463], [-4.37, 0.0, -3.278], [0.0, 0.0, -3.278], [-4.37, -6.18, -3.278], [-8.74, -6.18, -3.278], [-6.555, -4.635, -3.278], [-2.185, -4.635, -3.278], [-6.555, -10.816, -3.278], [-10.925, -10.816, -3.278], [-6.555, -9.27, -1.092], [-10.925, -9.27, -1.092], [-2.185, -3.09, -1.092], [-6.555, -3.09, -1.092], [-4.37, -1.545, -1.092], [-8.74, -1.545, -1.092], [-4.37, -7.725, -1.092], [-8.74, -7.725, -1.092], [-4.37, -6.18, 1.092], [-8.74, -6.18, 1.092], [0.0, 0.0, 1.092], [-4.37, 0.0, 1.092], [-6.555, -10.816, 1.092], [-10.925, -10.816, 1.092], [-2.185, -4.635, 1.092], [-6.555, -4.635, 1.092], [-2.185, -3.09, 3.278], [-6.555, -3.09, 3.278], [-10.925, -9.27, 3.278], [-6.555, -9.27, 3.278], [-4.37, -7.725, 3.278], [-8.74, -7.725, 3.278], [-8.74, -1.545, 3.278], [-4.37, -1.545, 3.278], [0.0, 0.0, 5.463], [-4.37, 0.0, 5.463], [-8.74, -6.18, 5.463], [-4.37, -6.18, 5.463], [-2.185, -4.635, 5.463], [-6.555, -4.635, 5.463], [-10.925, -10.816, 5.463], [-6.555, -10.816, 5.463], [-6.548, -9.206, 7.58], [-4.328, -7.753, 7.601], [-8.743, -7.705, 7.626], [-10.891, -9.26, 7.613], [-2.222, -3.09, 7.624], [-8.758, -1.591, 7.646], [-4.396, -1.525, 7.7], [-6.552, -3.127, 7.713], [-4.419, -12.252, 9.689], [-8.783, -12.132, 9.745], [-2.238, -4.685, 9.757], [-6.578, -10.628, 9.787], [-8.752, -6.221, 9.839], [-4.344, -6.366, 9.863], [-11.034, -10.67, 9.859], [-6.495, -4.782, 9.878], [-2.319, -3.108, 11.904], [-8.818, -7.799, 12.127], [-3.878, -0.835, 12.232], [-8.696, -0.619, 12.29], [-6.46, -9.338, 12.234], [-4.232, -7.541, 12.337], [-3.96, -10.2, 12.473], [-6.275, -4.461, 12.552], [-8.54, -3.235, 12.644], [-10.569, -11.665, 12.739], [-8.413, -5.613, 13.53], [-4.199, -3.532, 13.555], [-8.399, -10.452, 13.587], [-6.233, -1.898, 14.062], [-6.26, -11.662, 14.077], [-10.582, -9.258, 14.093], [-6.294, -6.798, 14.197], [-1.816, -4.319, 14.272], [-4.063, -5.626, 14.923], [-4.056, -10.482, 14.981], [-4.039, -0.628, 15.054], [-8.437, -8.044, 15.085], [-8.403, -3.012, 15.072], [-6.253, -9.25, 15.329], [-10.616, -11.764, 15.337], [-10.627, -6.813, 15.349], [-1.842, -1.806, 15.387], [-6.237, -4.314, 15.433], [-4.037, -3.066, 16.133], [-8.414, -5.559, 16.157], [-4.074, -8.036, 16.146], [-8.427, -0.577, 16.161], [-8.422, -10.516, 16.168], [-6.232, -11.723, 16.914], [-6.24, -1.854, 16.881], [-1.863, -4.308, 16.937], [-6.245, -6.795, 16.947], [-10.621, -9.264, 16.888], [-4.062, -10.492, 17.501], [-4.046, -0.63, 17.564], [-8.418, -3.077, 17.557], [-4.062, -5.536, 17.476], [-8.435, -8.023, 17.562], [-10.608, -11.736, 18.175], [-1.856, -1.84, 18.231], [-6.248, -4.317, 18.251], [-10.63, -6.792, 18.188], [-6.244, -9.26, 18.221], [-8.414, -0.6, 18.94], [-4.046, -3.1, 18.938], [-8.435, -5.563, 18.942], [-4.062, -8.029, 18.95], [-8.428, -10.499, 18.96], [-6.232, -11.733, 19.584], [-6.23, -1.848, 19.552], [-1.868, -4.316, 19.569], [-6.253, -6.796, 19.582], [-10.609, -9.263, 19.548], [-4.042, -0.608, 20.316], [-8.407, -3.082, 20.285], [-4.078, -5.546, 20.292], [-8.428, -8.037, 20.318], [-4.061, -10.479, 20.304], [-1.86, -1.853, 21.036], [-6.251, -4.337, 21.023], [-10.625, -6.787, 20.927], [-6.243, -9.252, 21.019], [-10.6, -11.723, 20.905], [-8.439, -0.599, 21.555], [-4.066, -3.088, 21.578], [-8.434, -5.576, 21.581], [-4.088, -8.024, 21.615], [-8.398, -10.496, 21.614]]}}, {"contact_face": "(100)", "contact_strains_percent": [2.6, 0.1], "area_angstrom2": 108.0, "formula": "Al49Sb52Si61Ti33", "electron_barrier_eV": 1.08, "hole_barrier_eV": 0.49, "interface_energy_J_per_m2": 1.54, "k_mesh": [4, 2, 1], "largest_force_eV_per_angstrom": 0.085, "relaxation_settled": true, "thickest_mixed_layer_angstrom": 0.0, "contact_atoms": 94, "contact_atoms_over_3.6_angstrom_from_the_semiconductors": 63, "structure_from_the_learned_potential": {"lattice_angstrom": [[-8.74, 0.0, 0.0], [-4.37, -12.361, 0.0], [2.296, 3.646, 40.147]], "species": ["Si", "Si", "Si", "Ti", "Si", "Ti", "Ti", "Si", "Si", "Si", "Si", "Si", "Si", "Ti", "Si", "Ti", "Si", "Ti", "Si", "Si", "Si", "Si", "Ti", "Ti", "Ti", "Al", "Sb", "Sb", "Sb", "Al", "Sb", "Al", "Sb", "Sb", "Al", "Al", "Al", "Al", "Sb", "Sb", "Al", "Al", "Sb", "Sb", "Sb", "Al", "Sb", "Al", "Sb", "Sb", "Al", "Al", "Al", "Sb", "Al", "Sb", "Al", "Al", "Al", "Al", "Sb", "Sb", "Sb", "Sb", "Al", "Al", "Al", "Al", "Sb", "Sb", "Sb", "Sb", "Al", "Al", "Al", "Al", "Sb", "Sb", "Sb", "Sb", "Al", "Al", "Al", "Al", "Sb", "Sb", "Sb", "Sb", "Al", "Al", "Al", "Al", "Sb", "Sb", "Sb", "Sb", "Al", "Al", "Al", "Al", "Sb", "Sb", "Sb", "Sb", "Al", "Sb", "Sb", "Sb", "Al", "Al", "Al", "Sb", "Sb", "Al", "Al", "Sb", "Al", "Sb", "Sb", "Al", "Sb", "Sb", "Sb", "Al", "Al", "Sb", "Ti", "Ti", "Ti", "Si", "Si", "Si", "Ti", "Ti", "Ti", "Si", "Si", "Si", "Si", "Si", "Si", "Si", "Ti", "Si", "Ti", "Ti", "Si", "Si", "Si", "Si", "Si", "Si", "Si", "Ti", "Ti", "Ti", "Si", "Si", "Si", "Si", "Si", "Si", "Ti", "Ti", "Ti", "Si", "Si", "Si", "Si", "Si", "Si", "Ti", "Ti", "Ti", "Si", "Si", "Si", "Si", "Si", "Si", "Ti", "Ti", "Ti", "Si", "Si", "Si", "Si", "Si", "Si", "Ti", "Ti", "Ti", "Si", "Si", "Si"], "cartesian_positions_angstrom": [[-1.807, -2.653, -18.065], [-1.935, -0.016, -18.034], [-6.342, -4.211, -17.974], [-6.344, -9.588, -17.972], [-10.629, -10.891, -17.936], [-10.64, -5.468, -17.899], [-6.258, -1.4, -17.906], [-10.7, -8.192, -17.797], [-6.331, -6.851, -17.798], [-3.943, -2.064, -16.968], [-8.494, -0.697, -16.954], [-8.68, -9.174, -16.851], [-4.14, -10.169, -16.858], [-4.135, -7.504, -16.759], [-4.192, -4.848, -16.774], [-8.452, -11.779, -16.724], [-8.408, -6.052, -16.664], [-8.426, -3.354, -16.669], [-2.209, -3.79, -15.921], [-10.744, -12.242, -15.779], [-5.875, -2.978, -15.719], [-6.285, -10.837, -15.688], [-1.875, -1.212, -15.685], [-6.247, -5.508, -15.446], [-10.819, -9.629, -15.405], [-4.166, -11.629, -14.656], [-8.683, -7.644, -14.399], [-4.394, -1.147, -14.171], [-4.234, -7.667, -14.078], [-6.457, -9.117, -13.958], [-8.412, -1.884, -13.817], [-2.186, -2.872, -13.614], [-6.518, -4.663, -12.341], [-10.921, -10.529, -12.314], [-8.663, -6.201, -12.068], [-4.425, -6.212, -11.88], [-13.003, -12.218, -11.873], [-8.835, -12.15, -11.877], [-6.545, -10.769, -11.854], [-2.184, -4.751, -11.823], [-6.537, -3.17, -10.023], [-10.94, -9.242, -9.928], [-8.744, -7.723, -9.858], [-4.4, -1.547, -9.863], [-8.671, -1.545, -9.809], [-2.165, -3.032, -9.779], [-4.381, -7.74, -9.722], [-6.566, -9.257, -9.692], [-6.559, -4.607, -7.721], [-10.915, -10.783, -7.706], [-8.734, -6.177, -7.66], [-4.407, -0.025, -7.649], [-8.703, 0.004, -7.626], [-2.171, -4.616, -7.628], [-4.372, -6.137, -7.606], [-6.564, -10.875, -7.594], [-6.555, -3.09, -5.463], [-2.185, -3.09, -5.463], [-6.555, -9.27, -5.463], [-10.925, -9.27, -5.463], [-8.74, -7.725, -5.463], [-4.37, -7.725, -5.463], [-4.37, -1.545, -5.463], [-8.74, -1.545, -5.463], [-4.37, 0.0, -3.278], [0.0, 0.0, -3.278], [-4.37, -6.18, -3.278], [-8.74, -6.18, -3.278], [-6.555, -4.635, -3.278], [-2.185, -4.635, -3.278], [-6.555, -10.816, -3.278], [-10.925, -10.816, -3.278], [-6.555, -9.27, -1.092], [-10.925, -9.27, -1.092], [-2.185, -3.09, -1.092], [-6.555, -3.09, -1.092], [-4.37, -1.545, -1.092], [-8.74, -1.545, -1.092], [-4.37, -7.725, -1.092], [-8.74, -7.725, -1.092], [-4.37, -6.18, 1.092], [-8.74, -6.18, 1.092], [0.0, 0.0, 1.092], [-4.37, 0.0, 1.092], [-6.555, -10.816, 1.092], [-10.925, -10.816, 1.092], [-2.185, -4.635, 1.092], [-6.555, -4.635, 1.092], [-2.185, -3.09, 3.278], [-6.555, -3.09, 3.278], [-10.925, -9.27, 3.278], [-6.555, -9.27, 3.278], [-4.37, -7.725, 3.278], [-8.74, -7.725, 3.278], [-8.74, -1.545, 3.278], [-4.37, -1.545, 3.278], [0.0, 0.0, 5.463], [-4.37, 0.0, 5.463], [-8.74, -6.18, 5.463], [-4.37, -6.18, 5.463], [-2.185, -4.635, 5.463], [-6.555, -4.635, 5.463], [-10.925, -10.816, 5.463], [-6.555, -10.816, 5.463], [-6.646, -2.925, 7.525], [-4.381, -7.837, 7.534], [-4.358, -1.578, 7.578], [-8.692, -7.804, 7.623], [-2.122, -3.059, 7.628], [-10.9, -9.28, 7.643], [-6.556, -9.421, 7.776], [-8.771, -1.348, 7.837], [-6.569, -4.673, 9.511], [-8.833, -12.154, 9.545], [-4.499, -6.287, 9.647], [-2.205, -4.826, 9.696], [-8.683, -6.213, 9.743], [-10.926, -10.482, 10.041], [-6.667, -10.765, 10.167], [-13.088, -12.333, 10.406], [-1.871, -2.502, 11.351], [-5.879, -1.173, 11.39], [-4.821, -8.172, 11.519], [-10.9, -8.366, 11.967], [-6.293, -3.876, 11.992], [-8.359, -7.21, 12.22], [-8.454, -10.092, 12.629], [-3.948, -5.791, 12.701], [-8.255, -1.787, 12.739], [-4.038, -3.125, 12.869], [-3.745, -0.203, 13.058], [-4.36, -11.745, 13.071], [-6.232, -7.967, 13.917], [-1.822, -3.843, 13.946], [-10.572, -12.179, 13.968], [-6.308, -10.6, 13.938], [-10.62, -6.502, 13.927], [-1.674, -1.146, 14.044], [-6.05, -5.334, 14.061], [-10.464, -9.56, 14.084], [-6.262, -2.476, 14.19], [-4.029, -7.294, 15.047], [-8.372, -5.986, 15.068], [-8.39, -3.24, 15.1], [-3.969, -1.809, 15.129], [-4.008, -10.092, 15.102], [-8.372, -8.747, 15.103], [-3.955, -4.622, 15.158], [-8.44, -11.334, 15.204], [-8.295, -0.561, 15.247], [-10.517, -5.204, 16.317], [-6.131, -1.077, 16.374], [-6.17, -9.32, 16.29], [-10.558, -8.005, 16.251], [-6.182, -3.916, 16.339], [-6.189, -12.118, 16.299], [-1.82, -2.597, 16.332], [-10.589, -10.836, 16.355], [-6.198, -6.721, 16.313], [-4.002, -3.155, 17.507], [-12.755, -11.391, 17.492], [-8.385, -7.272, 17.475], [-8.356, -10.072, 17.485], [-3.998, -5.967, 17.474], [-8.358, -1.872, 17.508], [-3.968, -0.53, 17.517], [-3.984, -8.764, 17.461], [-8.358, -4.659, 17.502], [-10.541, -9.319, 18.64], [-6.19, -5.225, 18.686], [-1.802, -1.099, 18.672], [-10.548, -12.148, 18.68], [-6.191, -8.025, 18.654], [-1.811, -3.902, 18.681], [-10.55, -6.699, 18.645], [-6.173, -2.604, 18.71], [-6.176, -10.837, 18.656], [-3.982, -7.259, 19.818], [-8.35, -3.173, 19.878], [-8.337, -11.406, 19.833], [-3.993, -1.859, 19.878], [-3.978, -10.076, 19.802], [-8.383, -5.955, 19.878], [-4.023, -4.64, 19.85], [-8.367, -0.556, 19.846], [-8.371, -8.774, 19.838], [-6.197, -1.087, 21.037], [-6.192, -9.338, 20.976], [-10.582, -5.187, 21.029], [-6.194, -3.914, 21.124], [-6.177, -12.172, 20.999], [-10.531, -7.993, 20.988], [-10.481, -10.826, 20.977], [-6.174, -6.749, 20.993], [-1.792, -2.59, 21.042]]}, "structure_relaxed_in_r2scan": {"lattice_angstrom": [[-8.74, 0.0, 0.0], [-4.37, -12.361, 0.0], [2.295, 3.654, 40.193]], "species": ["Si", "Si", "Si", "Ti", "Si", "Ti", "Ti", "Si", "Si", "Si", "Si", "Si", "Si", "Ti", "Si", "Ti", "Si", "Ti", "Si", "Si", "Si", "Si", "Ti", "Ti", "Ti", "Al", "Sb", "Sb", "Sb", "Al", "Sb", "Al", "Sb", "Sb", "Al", "Al", "Al", "Al", "Sb", "Sb", "Al", "Al", "Sb", "Sb", "Sb", "Al", "Sb", "Al", "Sb", "Sb", "Al", "Al", "Al", "Sb", "Al", "Sb", "Al", "Al", "Al", "Al", "Sb", "Sb", "Sb", "Sb", "Al", "Al", "Al", "Al", "Sb", "Sb", "Sb", "Sb", "Al", "Al", "Al", "Al", "Sb", "Sb", "Sb", "Sb", "Al", "Al", "Al", "Al", "Sb", "Sb", "Sb", "Sb", "Al", "Al", "Al", "Al", "Sb", "Sb", "Sb", "Sb", "Al", "Al", "Al", "Al", "Sb", "Sb", "Sb", "Sb", "Al", "Sb", "Sb", "Sb", "Al", "Al", "Al", "Sb", "Sb", "Al", "Al", "Sb", "Al", "Sb", "Sb", "Al", "Sb", "Sb", "Sb", "Al", "Al", "Sb", "Ti", "Ti", "Ti", "Si", "Si", "Si", "Ti", "Ti", "Ti", "Si", "Si", "Si", "Si", "Si", "Si", "Si", "Ti", "Si", "Ti", "Ti", "Si", "Si", "Si", "Si", "Si", "Si", "Si", "Ti", "Ti", "Ti", "Si", "Si", "Si", "Si", "Si", "Si", "Ti", "Ti", "Ti", "Si", "Si", "Si", "Si", "Si", "Si", "Ti", "Ti", "Ti", "Si", "Si", "Si", "Si", "Si", "Si", "Ti", "Ti", "Ti", "Si", "Si", "Si", "Si", "Si", "Si", "Ti", "Ti", "Ti", "Si", "Si", "Si"], "cartesian_positions_angstrom": [[-1.796, -2.682, -18.066], [-1.932, -0.028, -18.027], [-6.31, -4.2, -17.983], [-6.336, -9.598, -17.97], [-10.665, -10.93, -17.937], [-10.649, -5.461, -17.912], [-6.24, -1.4, -17.924], [-10.723, -8.195, -17.8], [-6.35, -6.848, -17.783], [-3.932, -2.078, -16.985], [-8.487, -0.698, -16.944], [-8.723, -9.209, -16.86], [-4.156, -10.15, -16.863], [-4.14, -7.472, -16.766], [-4.167, -4.794, -16.773], [-8.476, -11.778, -16.728], [-8.428, -6.053, -16.619], [-8.372, -3.374, -16.697], [-2.095, -3.853, -15.91], [-10.743, -12.322, -15.766], [-5.864, -2.944, -15.712], [-6.289, -10.868, -15.71], [-1.859, -1.258, -15.658], [-6.228, -5.495, -15.485], [-10.834, -9.659, -15.417], [-4.144, -11.595, -14.69], [-8.749, -7.667, -14.398], [-4.358, -1.15, -14.159], [-4.278, -7.686, -14.105], [-6.509, -9.134, -13.974], [-8.387, -1.823, -13.815], [-2.181, -2.87, -13.594], [-6.51, -4.615, -12.354], [-10.929, -10.522, -12.317], [-8.64, -6.185, -12.077], [-4.439, -6.212, -11.918], [-13.0, -12.206, -11.861], [-8.84, -12.153, -11.866], [-6.556, -10.77, -11.848], [-2.183, -4.758, -11.818], [-6.546, -3.179, -10.014], [-10.933, -9.24, -9.929], [-8.738, -7.709, -9.857], [-4.411, -1.552, -9.85], [-8.68, -1.545, -9.803], [-2.17, -3.03, -9.778], [-4.377, -7.728, -9.744], [-6.56, -9.248, -9.7], [-6.561, -4.607, -7.707], [-10.914, -10.782, -7.7], [-8.733, -6.171, -7.66], [-4.402, -0.02, -7.649], [-8.705, 0.008, -7.625], [-2.176, -4.617, -7.628], [-4.374, -6.144, -7.616], [-6.563, -10.862, -7.595], [-6.555, -3.09, -5.463], [-2.185, -3.09, -5.463], [-6.555, -9.27, -5.463], [-10.925, -9.27, -5.463], [-8.74, -7.725, -5.463], [-4.37, -7.725, -5.463], [-4.37, -1.545, -5.463], [-8.74, -1.545, -5.463], [-4.37, 0.0, -3.278], [0.0, 0.0, -3.278], [-4.37, -6.18, -3.278], [-8.74, -6.18, -3.278], [-6.555, -4.635, -3.278], [-2.185, -4.635, -3.278], [-6.555, -10.816, -3.278], [-10.925, -10.816, -3.278], [-6.555, -9.27, -1.092], [-10.925, -9.27, -1.092], [-2.185, -3.09, -1.092], [-6.555, -3.09, -1.092], [-4.37, -1.545, -1.092], [-8.74, -1.545, -1.092], [-4.37, -7.725, -1.092], [-8.74, -7.725, -1.092], [-4.37, -6.18, 1.092], [-8.74, -6.18, 1.092], [0.0, 0.0, 1.092], [-4.37, 0.0, 1.092], [-6.555, -10.816, 1.092], [-10.925, -10.816, 1.092], [-2.185, -4.635, 1.092], [-6.555, -4.635, 1.092], [-2.185, -3.09, 3.278], [-6.555, -3.09, 3.278], [-10.925, -9.27, 3.278], [-6.555, -9.27, 3.278], [-4.37, -7.725, 3.278], [-8.74, -7.725, 3.278], [-8.74, -1.545, 3.278], [-4.37, -1.545, 3.278], [0.0, 0.0, 5.463], [-4.37, 0.0, 5.463], [-8.74, -6.18, 5.463], [-4.37, -6.18, 5.463], [-2.185, -4.635, 5.463], [-6.555, -4.635, 5.463], [-10.925, -10.816, 5.463], [-6.555, -10.816, 5.463], [-6.636, -2.943, 7.543], [-4.391, -7.83, 7.528], [-4.366, -1.559, 7.586], [-8.699, -7.794, 7.624], [-2.133, -3.044, 7.602], [-10.909, -9.263, 7.628], [-6.563, -9.422, 7.778], [-8.77, -1.357, 7.828], [-6.564, -4.696, 9.537], [-8.824, -12.166, 9.581], [-4.479, -6.29, 9.653], [-2.215, -4.782, 9.668], [-8.711, -6.206, 9.756], [-10.943, -10.503, 9.983], [-6.671, -10.749, 10.171], [-13.108, -12.366, 10.366], [-1.813, -2.502, 11.357], [-5.905, -1.205, 11.364], [-4.793, -8.166, 11.533], [-10.886, -8.486, 11.952], [-6.271, -3.882, 12.014], [-8.413, -7.214, 12.238], [-8.409, -10.095, 12.628], [-3.996, -5.79, 12.74], [-8.226, -1.786, 12.743], [-4.022, -3.063, 12.803], [-3.757, -0.226, 13.04], [-4.309, -11.736, 13.109], [-6.242, -7.954, 13.909], [-1.842, -3.847, 13.939], [-10.549, -12.202, 13.968], [-6.313, -10.59, 13.946], [-10.629, -6.479, 13.907], [-1.662, -1.156, 14.047], [-6.064, -5.305, 14.115], [-10.433, -9.611, 14.096], [-6.24, -2.506, 14.197], [-4.046, -7.292, 15.036], [-8.4, -6.002, 15.048], [-8.39, -3.252, 15.095], [-3.956, -1.811, 15.102], [-4.012, -10.108, 15.106], [-8.358, -8.757, 15.103], [-3.968, -4.589, 15.16], [-8.421, -11.384, 15.209], [-8.28, -0.554, 15.261], [-10.538, -5.192, 16.337], [-6.128, -1.114, 16.404], [-6.172, -9.337, 16.312], [-10.55, -8.001, 16.218], [-6.195, -3.906, 16.363], [-6.161, -12.121, 16.282], [-1.8, -2.587, 16.341], [-10.581, -10.848, 16.357], [-6.205, -6.725, 16.323], [-4.002, -3.164, 17.541], [-12.742, -11.406, 17.531], [-8.392, -7.289, 17.503], [-8.369, -10.073, 17.482], [-4.002, -5.964, 17.474], [-8.355, -1.874, 17.524], [-3.944, -0.503, 17.537], [-3.983, -8.754, 17.468], [-8.374, -4.643, 17.519], [-10.541, -9.343, 18.667], [-6.198, -5.234, 18.699], [-1.788, -1.108, 18.695], [-10.521, -12.152, 18.704], [-6.189, -8.016, 18.672], [-1.809, -3.898, 18.7], [-10.561, -6.686, 18.677], [-6.17, -2.583, 18.732], [-6.172, -10.806, 18.668], [-3.995, -7.277, 19.829], [-8.368, -3.18, 19.914], [-8.32, -11.408, 19.854], [-3.997, -1.845, 19.912], [-3.979, -10.066, 19.824], [-8.379, -5.961, 19.898], [-4.021, -4.621, 19.879], [-8.348, -0.532, 19.857], [-8.375, -8.774, 19.851], [-6.186, -1.096, 21.084], [-6.176, -9.342, 20.993], [-10.579, -5.178, 21.046], [-6.205, -3.92, 21.175], [-6.143, -12.165, 21.037], [-10.557, -7.988, 21.033], [-10.486, -10.802, 20.999], [-6.189, -6.751, 21.026], [-1.804, -2.592, 21.062]]}}], "notes_on_the_results": {"notes": ["in 1 of its 4 cells the two crystals have mixed, so the interface isn't abrupt: the barrier there is that of the mixed layer found, and not of the contact's own crystal and face, and the interface energy includes the heat of that reaction, as far as this thin cell and short search let it go", "the search could add or remove atoms at the chemical potentials given, as if from a reservoir, and the interface energy includes what that gained; had the two crystals been their only source, with pure elements left over, the same cells would give 1.67 J/m², or less if those elements reacted in turn"]}, "run_times": ["structure search with the learned potential PET-MAD, 8 runs (184 to 235 atoms): 686 to 1,508 s each on 16 vCPUs (AMD EPYC, Intel Xeon).", "r²SCAN relaxation in our DFT code, 4 runs (184 to 205 atoms): 191 to 433 s each on 16 vCPUs (AMD EPYC, Intel Xeon).", "r²SCAN single point in our DFT code (205 atoms): 259 s on 60 vCPUs (Intel Xeon).", "r²SCAN single point in our DFT code, 3 runs (184 to 197 atoms): 191 to 210 s each on 16 vCPUs (AMD EPYC)."]}